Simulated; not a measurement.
{"formula": "Ag2BeSiS4", "space_group": "I-4", "property": "point defect", "of": {"defect": "interstitial H"}, "method": {"name": "HSE06 supercell at one k-point, with the atoms held where r²SCAN left them after a search in PBEsol, and corrected for its size", "program": "VASP 6.6.1, with our DFT code for the band gap and the permittivities, and pydefect 0.10.1 for the correction", "known_error": "Hydrogen's levels were 0.09 eV from measured ones on average in eight semiconductors, though in wide gaps it came out deep where a shallow state is also seen."}, "notes": ["Charges from +1 to −1 were calculated, in a supercell of 48 atoms whose images lie 10.1 Å apart. There, at one mean-value k-point, away from Γ, VASP relaxed eleven defect structures with PBEsol, and then, with r²SCAN, the best at each charge that the defect held. A relaxation stops, often at its first step in the second functional, once it is predicted to gain under 4 meV more in the first or 8 meV in the second, and that gain is counted. One that runs out of steps may have up to 50 meV left. The size correction (after Kumagai and Oba) uses a static permittivity of 8.1 to 8.6 by axis.", "Only its likeliest places were calculated, so a lower one may have been missed. Only the nearest neighbours are listed, so longer bonds may be left out.", "The remaining notes are on the crystal's structure and ground state.", "r²SCAN puts Cu's and Ag's filled d levels too high, so such a compound's gap is typically 0.6 to 1.1 eV too narrow, and can close."], "caution": "Some of these results are doubtful; see the notes after them.", "structure": {"cell": {"a": 5.63, "c": 9.646}, "sites": [["Ag", "2a", 0, 0, 0], ["Ag", "2c", 0, 0.5, 0.25], ["Be", "2b", 0, 0, 0.5], ["Si", "2d", 0, 0.5, 0.75], ["S", "8g", 0.1858, 0.25, 0.6232]], "relaxed_in": "r²SCAN", "starting_structure": "a calculated one from the Alexandria database"}, "values": {"host_band_gap_eV": 3.38, "stable_charges": [1, -1], "transition_levels": [{"charges": "+1/-1", "above_valence_band_eV": 1.87, "below_conduction_band_eV": 1.51}]}, "ground_state": {"method": "r²SCAN", "program": "our DFT code", "energy_above_hull_meV_per_atom": 0, "magnetic_order": "none"}, "notes_on_the_results": {"notes": ["VASP then ran HSE06 on three of the defect's structures and on the perfect cell, with the atoms held. Those are the states that were stable in r²SCAN or might become so, and the hybrid hasn't tested any other charge. The valence-band top is the perfect cell's highest level, moved by r²SCAN's step from its k-point to the true top, and the gap of 3.4 eV is HSE06's by our DFT code.", "As the Fermi level rises through the gap, the defect's charge goes from +1 to −1. (+1/−1) lies 1.87 eV above the valence-band top and 1.51 eV below the conduction-band bottom. It takes more than one electron at once (negative U), and there the charge 0 lies 0.76 eV higher.", "Counting from the valence-band top, the study from r²SCAN's energies, in the same gap, has (+1/−1) at 1.82 eV.", "At a charge of +1, it has 1 S at 1.37 Å, and one Ag atom has moved 0.8 Å away from it. At a charge of −1, it has 1 Si at 1.48 Å.", "HSE06 often makes so wide a gap too narrow, by a few tenths of an eV or, in the widest, by over 2 eV, so levels may lie further from one edge or both than is given, and one just inside the true gap may be missed."]}, "run_times": {"this_property": ["Our DFT code, r²SCAN single point (8 atoms, 4×4×4 k-mesh): 11 s on 4 vCPUs (AMD EPYC 7R43).", "Our DFT code, HSE06 single point with band energies (8 atoms, 4×4×4 k-mesh, bands at 1 k-point): 13 s on 16 vCPUs (AMD EPYC).", "Our DFT code, r²SCAN single point with band energies (8 atoms, 5×5×5 k-mesh, bands at 4 k-points): 7 s on 4 vCPUs (Intel Xeon 6975P-C).", "Our DFT code, r²SCAN DFPT Γ-point phonons, permittivity and Born charges with their ground state (8 atoms, 5×5×5 k-mesh, further k-points of its own for the field's response): 87 s on 4 vCPUs (Intel Xeon Platinum 8488C).", "pydefect, finite-size charge corrections, 13 runs: 2 s each on 4 vCPUs (AMD EPYC), summing to 26 s.", "Its runs, timed or not, include those on the perfect crystal, and the semilocal search for the defect's structures."]}}